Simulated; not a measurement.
{"formula": "Tm4Si2O7S3", "space_group": "I4_1/amd", "property": "effective masses", "method": {"name": "r²SCAN without spin–orbit coupling or phonons, as the bare bands' conductivity masses, averaged over each edge's carriers at 300 K", "program": "Our DFT code and BoltzTraP2 26.3.1", "known_error": "We have no test with 4f electrons in the core, and in our tests against HSE06 with spin–orbit coupling, r²SCAN's mean masses were 8% off for the electrons of 12 semiconductors and 13% off for the holes of nine, which were mostly too light."}, "notes": ["A carrier's mass is the harmonic mean over directions.", "The distance to the next band is the least at one k-point, among the states within 0.1 eV of the edge.", "A density-of-states mass gives the effective density of states at 300 K, and can lie under the conductivity mass where a band isn't parabolic.", "Real 4f levels, which are left out, can lie within the gap, and then take the place of a band edge.", "The remaining notes are on the crystal's structure and ground state.", "Tm is calculated as trivalent, with its 4f electrons held in the core, so their moment and levels are left out. Its PAW file is pslibrary's, regenerated with an added f projector that was set by agreement with VASP.", "Tm's empty 4f level may really lie below the conduction band, and narrow the gap.", "The gap in r²SCAN is usually too narrow, unless a real 4f level lies inside it."], "structure": {"origin_choice": 2, "cell": {"a": 11.528, "c": 13.398}, "sites": [["Tm", "16g", 0.1725, 0.4225, 0.875], ["Tm", "16h", 0, 0.0137, 0.34], ["Si", "16h", 0, 0.1245, 0.0953], ["O", "8e", 0, 0.25, 0.1494], ["O", "16h", 0, 0.0153, 0.1734], ["O", "32i", 0.1245, 0.1086, 0.0407], ["S", "4a", 0, 0.75, 0.125], ["S", "4b", 0, 0.25, 0.375], ["S", "16f", 0.3545, 0, 0]], "relaxed_in": "r²SCAN", "starting_structure": "a measured one from the Crystallography Open Database"}, "values": {"electron_mass_mₑ": 1.3, "electron_masses_by_direction_mₑ": {"in the ab plane": 1.6, "along c": 0.92}, "electron_density_of_states_mass_mₑ": 1.3, "effective_density_of_conduction_states_at_300_K_per_cm3": 3.8e+19, "conduction_bottom_at": "Γ", "distance_to_the_next_conduction_band_eV": 0.22, "hole_mass_mₑ": 1.5, "hole_masses_by_direction_mₑ": {"in the ab plane": 1.5, "along c": 1.4}, "hole_density_of_states_mass_mₑ": 1.2, "effective_density_of_valence_states_at_300_K_per_cm3": 3.5e+19, "valence_top_at": "Γ", "distance_to_the_next_valence_band_eV": 0.08}, "ground_state": {"method": "r²SCAN", "program": "our DFT code", "energy_above_hull_meV_per_atom": 16, "magnetic_order_without_4f_moments": "none"}, "run_times": {"this_property": ["Our DFT code, r²SCAN single point with band energies, 5 runs (64 atoms, 16 k-points): from 19 s (bands at 12 k-points) to 4.7 min (bands at 320 k-points) on 16 vCPUs (AMD EPYC), summing to 10 min.", "BoltzTraP2, band interpolation and Boltzmann transport (64 atoms, 6 bands, 129 irreducible k-points): 3 s on 4 vCPUs (AMD EPYC).", "Together these used 2.7 vCPU-hours."]}}